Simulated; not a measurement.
{"material": "an amorphous solid of 80.0% TeO₂, 10.0% Li₂O, 10.0% Nb₂O₅ by moles", "nominal_atomic_percent": {"Li": 5.88, "Nb": 5.88, "O": 64.71, "Te": 23.53}, "how_its_cells_were_made": "The learned potential PET-MAD-S 1.6 cooled 6 melts of about 102 atoms (starting temperature 3500 to 3700 K) at 96 to 100 K/ps, with its pressure corrected to DFT's, to 45% of their starting temperature, and then to 300 K in a few ps. VASP, in r²SCAN+rVV10 without spin, then relaxed each glass's atoms and volume at 0 K. Springs kept the hot anions from pairing. So fast a quench leaves more disorder than a real glass has, and the composition may really crystallise or unmix.", "cell": "Number 1 of 6. One cell's values scatter about the glass's.", "atoms_in_the_cell": {"Li": 6, "Nb": 6, "O": 66, "Te": 24}, "structure": {"method": "A learned potential's quench, last relaxed in r²SCAN+rVV10 by our DFT code.", "cubic_cell_side_angstrom": 11.525, "positions_angstrom": {"Li": [[3.14, 6.8, 7.45], [3.04, 8.22, 1.98], [8.46, 7.66, 9.37], [8.59, 6.06, 7.05], [0.23, 6.15, 3.07], [8.28, 0.04, 1.64]], "Nb": [[6.0, 9.39, 7.74], [3.74, 0.71, 4.65], [3.24, 0.23, 1.03], [3.23, 2.97, 10.63], [7.72, 0.18, 4.98], [9.49, 1.7, 9.26]], "O": [[10.32, 9.19, 8.81], [11.46, 9.78, 6.43], [5.22, 2.5, 10.5], [2.12, 1.87, 4.68], [7.16, 1.85, 5.97], [4.52, 7.01, 1.44], [9.15, 8.7, 11.09], [5.62, 8.59, 5.93], [2.85, 2.7, 8.68], [10.03, 6.57, 8.67], [5.72, 3.42, 7.45], [9.55, 3.25, 8.07], [1.73, 5.33, 7.83], [2.45, 9.59, 9.49], [10.0, 0.61, 7.64], [5.1, 0.82, 1.08], [9.47, 0.23, 5.0], [11.51, 1.64, 2.62], [9.29, 11.33, 10.08], [7.4, 6.28, 8.51], [4.91, 1.98, 3.87], [5.2, 10.92, 4.39], [2.45, 4.53, 4.48], [8.26, 7.39, 3.92], [1.72, 4.18, 10.54], [10.59, 2.36, 10.47], [11.45, 4.85, 1.58], [6.69, 11.08, 6.75], [10.27, 5.19, 6.37], [11.45, 3.71, 4.38], [7.55, 9.86, 4.54], [8.67, 5.3, 1.74], [4.9, 10.54, 8.81], [2.03, 6.72, 2.83], [7.34, 5.15, 5.81], [2.78, 2.2, 0.71], [3.74, 10.03, 0.59], [2.14, 8.12, 0.26], [2.66, 10.78, 5.58], [5.0, 7.77, 8.44], [11.18, 7.32, 4.39], [4.01, 4.6, 2.31], [3.66, 8.77, 3.82], [0.5, 2.9, 7.11], [7.43, 9.87, 1.56], [4.37, 1.24, 6.43], [1.26, 11.34, 0.81], [9.92, 8.55, 2.22], [9.43, 7.94, 6.47], [7.46, 9.08, 8.6], [4.59, 5.68, 6.63], [7.66, 1.93, 9.65], [0.37, 6.48, 10.44], [9.66, 5.0, 10.84], [7.71, 3.28, 3.53], [10.1, 11.22, 1.1], [6.06, 6.57, 10.86], [7.53, 1.74, 0.76], [3.04, 6.72, 9.92], [2.39, 8.04, 6.28], [4.07, 4.65, 11.24], [7.25, 0.8, 3.17], [0.87, 11.48, 8.51], [6.41, 5.69, 3.28], [2.99, 0.12, 2.87], [3.13, 0.66, 10.34]], "Te": [[3.64, 8.56, 10.68], [2.95, 11.28, 8.7], [10.98, 5.1, 9.43], [0.05, 0.12, 6.79], [9.9, 4.04, 1.01], [6.01, 1.45, 7.42], [6.36, 1.06, 10.96], [5.4, 5.43, 0.98], [6.35, 2.36, 2.52], [3.49, 5.89, 3.61], [2.06, 9.09, 4.84], [5.68, 6.04, 9.05], [10.48, 10.03, 10.59], [9.78, 8.49, 4.35], [2.0, 6.0, 11.38], [10.3, 3.4, 6.2], [2.28, 3.73, 7.14], [5.61, 4.39, 5.79], [5.74, 9.1, 4.13], [0.04, 11.34, 2.24], [1.38, 3.1, 3.4], [8.29, 8.28, 1.29], [11.0, 7.99, 7.48], [8.15, 5.28, 3.79]]}}, "density": {"method": "The volume that VASP's r²SCAN+rVV10 gave after the learned potential's quench.", "known_error": "It was 4% from the measured density (root mean square) in 45 oxide glasses and dense films.", "g_per_cm3": 5.12}, "thermal_conductivity": {"method": "Calculated by the harmonic theory of Allen and Feldman, in r²SCAN+rVV10 without spin, by our plane-wave PAW DFT code. That relaxed the cell's atoms again at its volume, to 0.003 eV/Å, and found its force constants by perturbation theory, at 500 eV and Γ. They were interpolated to 4×4×4 wavevectors, with the long-ranged forces of the Born charges. A mode's diffusivity sums its couplings to the others by the heat flux, and we gave that sum's delta function a Gaussian's standard deviation of 0.95 meV, which is four spacings of the lower half of the modes. The modes have Bose–Einstein statistics, and the structure is frozen at every temperature. Anharmonicity, the long free paths of sound waves, any electrons' heat and a film's interfaces are left out.", "known_error": "It usually reads low, and it failed its check on films. For about 55 bulk oxide glasses at room temperature, it gave a median 0.8 of the measured value, and 0.65 to 1.1 for eight in ten. About a quarter of those were measured as diffusivities, which we multiplied by our own heat capacities. For 19 oxide and nitride films the median was 0.8 too, but that range was 0.5 to 1.6, and it predicted the changes between one laboratory's films no better than assuming none. In–Zn and In–Ga–Zn oxides read 0.45 to 0.75, and no oxide of Hf or Zr could be checked. Other temperatures are nearly unchecked, and the cold values can be much lower still, as Si₃N₄'s was at 100 K.", "cautions": ["Some of these results are doubtful; see the notes after them."], "at_300_k_w_per_m_k": 0.557, "along_x_y_and_z_at_300_k_w_per_m_k": [0.484, 0.584, 0.602], "by_temperature_w_per_m_k": {"100 K": 0.314, "150 K": 0.408, "200 K": 0.475, "250 K": 0.522, "300 K": 0.557, "400 K": 0.601, "500 K": 0.626, "600 K": 0.641}, "notes_on_the_results": {"cautions": ["In this cell, some interpolated modes away from Γ are imaginary, and are left out."]}}, "dielectric_response": {"method": "Perturbation theory in r²SCAN+rVV10 by our DFT code, on a shifted 2×2×2 mesh, with the ions' part from the harmonic modes at Γ. One soft mode can dominate that part in a cell.", "known_error": "These weren't themselves checked against measurements. In 356 oxide cells both constants were a median 2% above those of a method in VASP, whose static constant erred by about 25% against measured oxides. That one was 1.6 to 1.8 times too high for five of nine films with much La or Zr, and only 0.4 to 0.6 of the four highest measured constants, those of Nb₂O₅, SrTa₂O₆, LaLuO₃ and a bismuth borate.", "electronic_dielectric_constant": 4.39, "static_dielectric_constant": 27.1, "mean_born_charges_e": {"Li": 1.24, "Nb": 6.0, "O": -2.21, "Te": 4.26}}, "run_times": ["r²SCAN+rVV10 relaxation, perturbation theory with a field and Allen–Feldman sums in our DFT code (102 atoms): 785 s on 16 vCPUs (AMD EPYC)."]}